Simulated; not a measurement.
{"formula": "MnV2O5", "space_group": "Cmcm", "property": "lattice thermal conductivity", "of": {"temperature_K": 600}, "method": {"name": "the phonons' Boltzmann equation with three-phonon, four-phonon and isotope scattering but none by spins, and wave-like tunnelling between branches, on forces from r²SCAN+U", "program": "The DFT code, phono3py 4.13 and FourPhonon 1.3, with our own scripts for the force constants", "known_error": "In our test of r²SCAN near 300 K on 7 crystals with such strongly damped phonons, it was typically a factor of 1.4 from the measured value, and mostly too low. None of those was a metal or a magnet, or held hydrogen."}, "notes": ["The crystal is taken as perfectly ordered, and any mixing of its elements on one kind of site, as in a solid solution, would usually lower the conductivity, and greatly if their masses differ widely.", "The conductivity is a mean over directions, for the perfect lattice as it is at 0 K, whether or not that survives to this temperature.", "The force constants were fitted to the forces in 46 randomly displaced supercells, with Born charges found by perturbation theory with PBEsol+U, on the crystal as relaxed in that, with a U of 3.9 eV on Mn and 2.4 eV on V.", "The strongest bonds set the cubic forces' share, which says little of a loosely held atom.", "The carriers' medians are weighted by the heat that each mode carries, and that of the free path needn't be the product of the other two. These medians follow whichever modes still carry the heat, so more scattering can raise them.", "Branches are counted from the lowest at each wavevector.", "The phonons' mesh has 550 wavevectors, and a listed mode's share of the heat is that of all its equivalent wavevectors together. The modes nearest Γ also stand for the longer waves that the mesh misses, so their shares, and those of the lowest frequencies, depend on the mesh.", "Tunnelling between branches is in the conductivity, and is left out of the shares of the heat and of the medians.", "An element's sites are numbered in the order in which the structure lists them.", "The heat capacity and the diffusivity too are the vibrations' alone.", "Wavevectors q are in the reciprocal axes of the conventional cell.", "The remaining notes are on the crystal's structure and ground state.", "In our tests on oxides, the gap in r²SCAN with a U missed measured ones by 0.5 eV on average, and was about as often too wide as too narrow.", "r²SCAN+U can choose the wrong magnetic order, or give one to a crystal that really has none."], "caution": "Some of these results are doubtful; see the notes after them.", "structure": {"cell": {"a": 3.771, "b": 9.567, "c": 10.141}, "sites": [["Mn", "4c", 0, 0.1856, 0.25], ["V", "8f", 0, 0.1395, 0.5698], ["O", "4c", 0, 0.7813, 0.25], ["O", "8f", 0, 0.0354, 0.1117], ["O", "8f", 0, 0.3055, 0.0594]], "relaxed_in": "r²SCAN+U (U = 1.7 eV on Mn and 1 eV on V)", "starting_structure": "a calculated one from the Alexandria database"}, "values": {"conductivity_W_per_m_K": 4.9, "conductivity_by_axis_W_per_m_K": {"a": 4.9, "b": 4.8, "c": 4.9}, "isotopically_pure_conductivity_W_per_m_K": 4.9, "conductivity_in_100_nm_grains_W_per_m_K": 3.7, "conductivity_by_axis_within_one_100_nm_grain_W_per_m_K": {"a": 3.7, "b": 3.6, "c": 3.8}, "frequency_below_which_heat_is_carried_in_100_nm_grains_cm-1": {"50%": 93, "90%": 328}, "percent_of_heat_by_the_lowest_three_branches_in_100_nm_grains": 61, "lattice_thermal_diffusivity_mm2_per_s": 1.4, "isochoric_heat_capacity_MJ_per_m3_K": 3.35, "heat_carriers": {"median_free_path_nm": 21, "median_speed_km_per_s": 3.7, "median_lifetime_ps": 4.7, "percent_of_heat_capacity_that_carries_half_the_heat": 0.55}, "frequency_below_which_heat_is_carried_cm-1": {"50%": 79, "90%": 253}, "percent_of_heat_by_frequency_cm-1": {"0 to 50": 26, "50 to 100": 39, "100 to 150": 14, "150 to 200": 5, "200 to 250": 6, "250 to 300": 2, "300 to 350": 1, "350 to 400": 2, "400 to 450": 1, "over 450": 4}, "percent_of_heat_by_branch": {"1": 29, "2": 22, "3": 20, "4": 4, "5": 4, "6": 1, "7 to 48": 20}, "modes_that_carry_the_most_heat": [{"branch": 3, "at": "q = (0, 1/5, 0)", "equivalent_wavevectors": 2, "frequency_cm-1": 55, "speed_km_per_s": 7.9, "lifetime_ps": 17, "percent_of_heat": 3.8}, {"branch": 1, "at": "q = (0, 0, 1/5)", "equivalent_wavevectors": 2, "frequency_cm-1": 27, "speed_km_per_s": 4.1, "lifetime_ps": 61, "percent_of_heat": 3.4}, {"branch": 2, "at": "q = (1/11, 0, 0)", "equivalent_wavevectors": 2, "frequency_cm-1": 34, "speed_km_per_s": 4.1, "lifetime_ps": 44, "percent_of_heat": 3.2}, {"branch": 1, "at": "q = (1/11, 0, 0)", "equivalent_wavevectors": 2, "frequency_cm-1": 24, "speed_km_per_s": 3.2, "lifetime_ps": 64, "percent_of_heat": 2.8}, {"branch": 2, "at": "q = (0, 1/5, 1/5)", "equivalent_wavevectors": 4, "frequency_cm-1": 43, "speed_km_per_s": 4.3, "lifetime_ps": 25, "percent_of_heat": 2.8}, {"branch": 1, "at": "q = (0, 1/5, 1/5)", "equivalent_wavevectors": 4, "frequency_cm-1": 34, "speed_km_per_s": 3.7, "lifetime_ps": 28, "percent_of_heat": 2.4}, {"branch": 3, "at": "q = (1/11, 1/5, 0)", "equivalent_wavevectors": 4, "frequency_cm-1": 80, "speed_km_per_s": 7.2, "lifetime_ps": 6.6, "percent_of_heat": 2.3}, {"branch": 1, "at": "q = (0, 1/5, 0)", "equivalent_wavevectors": 2, "frequency_cm-1": 21, "speed_km_per_s": 2.9, "lifetime_ps": 74, "percent_of_heat": 2.2}], "heat_capacity_weighted_anharmonic_linewidth_percent_of_frequency": 5.4, "cubic_forces_at_classical_thermal_displacements_percent_of_harmonic": 22, "four_phonon_percent_of_heat_carrying_phonons_scattering": 12, "tunnelling_percent_of_conductivity": 15}, "ground_state": {"method": "r²SCAN+U", "program": "dft", "energy_above_hull_meV_per_atom": 24, "magnetic_order": "antiferromagnetic"}, "notes_on_the_results": {"notes": ["The forces are those of the antiferromagnetic state that was calculated, at 0 K. Its spins or orbitals then have less symmetry than the crystal, so the fit averages the force constants over their domains, and misses the harmonic forces by 0.7%. Heat that the spins carry is left out, and so is their scattering of phonons. That scattering would lower the lattice's part, above all where the spins are disordered. In our test at 300 K, MnF₂, MnO and MnTe, and NiO and Fe₂O₃ with a U, came out at 0.7 to 1.4 times their measured conductivities, but Cr₂O₃ at 3.4 times.", "The conductivity would be 12% higher without four-phonon scattering, and unchanged in the relaxation-time approximation.", "Our own correction for the longest sound waves, which phono3py's mesh samples poorly, gives 13% of the conductivity.", "The grains' walls are taken to scatter every phonon. The conductivity in grains includes 0.74 W/(m K) of tunnelling, which was calculated again with the walls' scattering added to the modes' widths. The values by axis within one grain include tunnelling.", "Tunnelling isn't calculated again for the mean values without four-phonon scattering and with one isotope of each element, but is held at 0.74 W/(m K).", "By the fitted force constants, the lowest optical mode at Γ is 112 cm⁻¹, moving the atoms mostly along a, with 54% of its kinetic energy on V and 46% on O (33% on O2 and 13% on O3); and the lowest mode of the waves that double the cell, at q = (0, 0, 1/2), is 66 cm⁻¹, moving the atoms mostly along a, with 43% of its kinetic energy on V, 34% on O (16% on O2 and 12% on O3) and 23% on Mn. A mode can be low because its atoms are heavy, so these shares needn't show which atom is held most loosely.", "At 600 K its phonons are strongly damped. Heat then also shifts their frequencies, which is left out, and can change the value by a third or more.", "A separate calculation of its harmonic spectrum, by frozen waves, found no imaginary mode at its own wavevectors."]}, "run_times": {"this_property": ["Drawing of randomly displaced supercells: 2 s on 4 vCPUs (AMD EPYC).", "r²SCAN+U single point, 50 runs (spin-polarised): from 57 s (96 atoms, 8 k-points) to 5.7 min (160 atoms, 9 k-points) on 16 vCPUs, summing to 2.1 h.", "PBEsol+U single point, 2 runs (32 atoms, 36 k-points, spin-polarised): 25 to 36 s each on 4 vCPUs (AMD EPYC).", "PBEsol+U single point (32 atoms, 108 k-points, spin-polarised): 30 s on 16 vCPUs (AMD EPYC).", "PBEsol+U search for the lowest filling of the orbitals (32 atoms, 6 k-points, spin-polarised, light settings): 67 s on 4 vCPUs (AMD EPYC).", "PBEsol+U relaxation (32 atoms, 36 k-points, spin-polarised, 5 steps): 21 s on 16 vCPUs (AMD EPYC).", "PBEsol+U single point with band energies, 3 runs (32 atoms, 108 k-points, spin-polarised): from 22 s (bands at 9 k-points) to 47 s (bands at 77 k-points) on 16 vCPUs (AMD EPYC), summing to 1.8 min.", "PBEsol+U DFPT permittivity and Born charges with their ground state (32 atoms, 72 k-points, further k-points of its own for the field's response, spin-polarised): 3.6 min on 16 vCPUs (AMD EPYC).", "phono3py and FourPhonon, phonon Boltzmann transport with three-phonon scattering and randomly sampled four-phonon processes, after a fit of force constants to given forces (16 atoms, 550 three-phonon q-points): 5.3 min on 16 vCPUs (AMD EPYC).", "Together these used 37 vCPU-hours."]}}